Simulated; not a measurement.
{"formula": "BaMo2O3(PO4)(P2O7)", "space_group": "Cc", "property": "infrared spectrum", "method": {"name": "r²SCAN+U (U = 2.7 eV on Mo), from the harmonic vibrations at Γ and the Born charges, with those charges from Berry phases, and with the electronic permittivity in HSE06", "program": "dft", "known_error": "In our tests of r²SCAN on 200 measured infrared and Raman lines of 41 crystals, half of the frequencies were within 1.6% and nine in ten within 7%, soft ones worst, but no intensity was compared with a measurement; none of those tests was on a magnet."}, "notes": ["By symmetry, the optical modes are 58A′ + 59A″, seen in both Raman and infrared spectra.", "Only a few kinds of bond are examined in naming a mode's motion, so it may also stretch others.", "The lines are at their harmonic, transverse frequencies. Stability away from Γ wasn't calculated. Intensities are areas, averaged over directions and for a mole of the formula as it's written. A relative one has the largest as 100. Brackets give the direction of the field that is absorbed. Only the main shares of the kinetic energy are given.", "The remaining notes are on the crystal's structure and ground state.", "The gap in r²SCAN+U may be too narrow, but a U on Mo or W can also open a gap in a crystal that is really a metal.", "r²SCAN+U can choose the wrong magnetic order, or give one to a crystal that really has none.", "A U can give moments to a compound with one d electron that really has none, as it does the metal SrVO₃, and VO₂, whose ions really pair."], "caution": "Some of these results are doubtful; see the notes after them.", "values": {"infrared_active_lines": 117, "strongest_line_cm-1": 1019, "its_intensity_km_per_mol": 3519, "total_intensity_km_per_mol": 23801, "highest_polar_longitudinal_frequency_cm-1": 1227, "lines": [{"frequency_cm-1": 59, "symmetry": "A′ (⊥ b)", "relative_intensity": 0, "raman_active": true, "kinetic_energy": "O 47%, Ba 36%"}, {"frequency_cm-1": 60, "symmetry": "A″ (∥ b)", "relative_intensity": 0, "raman_active": true, "kinetic_energy": "Ba 78%"}, {"frequency_cm-1": 66, "symmetry": "A″ (∥ b)", "relative_intensity": 0, "raman_active": true, "kinetic_energy": "Ba 44%, O 31%, Mo 18%"}, {"frequency_cm-1": 69, "symmetry": "A′ (⊥ b)", "relative_intensity": 0, "raman_active": true, "kinetic_energy": "Ba 92%"}, {"frequency_cm-1": 77, "symmetry": "A′ (⊥ b)", "relative_intensity": 0, "raman_active": true, "kinetic_energy": "O 38%, Ba 33%, Mo 24%"}, {"frequency_cm-1": 84, "symmetry": "A′ (⊥ b)", "relative_intensity": 0, "raman_active": true, "kinetic_energy": "Ba 58%, O 25%"}, {"frequency_cm-1": 87, "symmetry": "A″ (∥ b)", "relative_intensity": 0, "raman_active": true, "kinetic_energy": "O 48%, Mo 29%, Ba 17%"}, {"frequency_cm-1": 93, "symmetry": "A″ (∥ b)", "relative_intensity": 0, "raman_active": true, "kinetic_energy": "O 72%"}, {"frequency_cm-1": 101, "symmetry": "A′ (⊥ b)", "relative_intensity": 0, "raman_active": true, "kinetic_energy": "O 68%, Mo 17%"}, {"frequency_cm-1": 104, "symmetry": "A″ (∥ b)", "relative_intensity": 0, "raman_active": true, "kinetic_energy": "Ba 66%, O 19%"}, {"frequency_cm-1": 114, "symmetry": "A″ (∥ b)", "relative_intensity": 1, "raman_active": true, "kinetic_energy": "O 62%, Ba 15%"}, {"frequency_cm-1": 118, "symmetry": "A′ (⊥ b)", "relative_intensity": 2, "raman_active": true, "kinetic_energy": "O 61%, Mo 18%"}, {"frequency_cm-1": 120, "symmetry": "A″ (∥ b)", "relative_intensity": 0, "raman_active": true, "kinetic_energy": "O 46%, Ba 25%, Mo 24%"}, {"frequency_cm-1": 121, "symmetry": "A′ (⊥ b)", "relative_intensity": 3, "raman_active": true, "kinetic_energy": "O 61%"}, {"frequency_cm-1": 129, "symmetry": "A″ (∥ b)", "relative_intensity": 0, "raman_active": true, "kinetic_energy": "O 71%"}, {"frequency_cm-1": 133, "symmetry": "A′ (⊥ b)", "relative_intensity": 0, "raman_active": true, "kinetic_energy": "O 75%"}, {"frequency_cm-1": 134, "symmetry": "A″ (∥ b)", "relative_intensity": 0, "raman_active": true, "kinetic_energy": "O 73%"}, {"frequency_cm-1": 144, "symmetry": "A′ (⊥ b)", "relative_intensity": 0, "raman_active": true, "kinetic_energy": "O 74%"}, {"frequency_cm-1": 148, "symmetry": "A″ (∥ b)", "relative_intensity": 0, "raman_active": true, "kinetic_energy": "O 62%, Mo 25%"}, {"frequency_cm-1": 157, "symmetry": "A″ (∥ b)", "relative_intensity": 0, "raman_active": true, "kinetic_energy": "O 66%, Mo 16%, P 15%"}, {"frequency_cm-1": 161, "symmetry": "A′ (⊥ b)", "relative_intensity": 0, "raman_active": true, "kinetic_energy": "O 73%, Mo 19%"}, {"frequency_cm-1": 162, "symmetry": "A′ (⊥ b)", "relative_intensity": 0, "raman_active": true, "kinetic_energy": "O 66%, Mo 26%"}, {"frequency_cm-1": 169, "symmetry": "A″ (∥ b)", "relative_intensity": 0, "raman_active": true, "kinetic_energy": "O 79%"}, {"frequency_cm-1": 169, "symmetry": "A″ (∥ b)", "relative_intensity": 0, "raman_active": true, "kinetic_energy": "O 81%"}, {"frequency_cm-1": 170, "symmetry": "A′ (⊥ b)", "relative_intensity": 1, "raman_active": true, "kinetic_energy": "O 68%, Mo 18%"}, {"frequency_cm-1": 182, "symmetry": "A″ (∥ b)", "relative_intensity": 0, "raman_active": true, "kinetic_energy": "O 65%, Mo 24%"}, {"frequency_cm-1": 192, "symmetry": "A″ (∥ b)", "relative_intensity": 0, "raman_active": true, "kinetic_energy": "O 83%"}, {"frequency_cm-1": 195, "symmetry": "A′ (⊥ b)", "relative_intensity": 0, "raman_active": true, "kinetic_energy": "O 73%, Mo 17%"}, {"frequency_cm-1": 202, "symmetry": "A″ (∥ b)", "relative_intensity": 1, "raman_active": true, "kinetic_energy": "O 69%, P 17%", "motion": "shifts PO₄ groups"}, {"frequency_cm-1": 205, "symmetry": "A′ (⊥ b)", "relative_intensity": 0, "raman_active": true, "kinetic_energy": "O 85%"}, {"frequency_cm-1": 217, "symmetry": "A′ (⊥ b)", "relative_intensity": 0, "raman_active": true, "kinetic_energy": "O 64%, Mo 28%"}, {"frequency_cm-1": 221, "symmetry": "A′ (⊥ b)", "relative_intensity": 9, "raman_active": true, "kinetic_energy": "O 74%, Mo 21%"}, {"frequency_cm-1": 225, "symmetry": "A″ (∥ b)", "relative_intensity": 0, "raman_active": true, "kinetic_energy": "O 57%, Mo 40%"}, {"frequency_cm-1": 230, "symmetry": "A″ (∥ b)", "relative_intensity": 0, "raman_active": true, "kinetic_energy": "O 77%, Mo 16%"}, {"frequency_cm-1": 233, "symmetry": "A′ (⊥ b)", "relative_intensity": 0, "raman_active": true, "kinetic_energy": "O 83%"}, {"frequency_cm-1": 240, "symmetry": "A′ (⊥ b)", "relative_intensity": 1, "raman_active": true, "kinetic_energy": "O 77%, Mo 19%"}, {"frequency_cm-1": 243, "symmetry": "A″ (∥ b)", "relative_intensity": 3, "raman_active": true, "kinetic_energy": "O 75%, Mo 15%"}, {"frequency_cm-1": 247, "symmetry": "A′ (⊥ b)", "relative_intensity": 8, "raman_active": true, "kinetic_energy": "O 75%, Mo 19%"}, {"frequency_cm-1": 255, "symmetry": "A″ (∥ b)", "relative_intensity": 3, "raman_active": true, "kinetic_energy": "O 76%, Mo 19%"}, {"frequency_cm-1": 261, "symmetry": "A′ (⊥ b)", "relative_intensity": 11, "raman_active": true, "kinetic_energy": "O 77%, Mo 18%"}, {"frequency_cm-1": 265, "symmetry": "A″ (∥ b)", "relative_intensity": 0, "raman_active": true, "kinetic_energy": "O 73%, Mo 21%"}, {"frequency_cm-1": 270, "symmetry": "A′ (⊥ b)", "relative_intensity": 8, "raman_active": true, "kinetic_energy": "O 69%, Mo 25%"}, {"frequency_cm-1": 271, "symmetry": "A″ (∥ b)", "relative_intensity": 1, "raman_active": true, "kinetic_energy": "O 69%, Mo 23%"}, {"frequency_cm-1": 282, "symmetry": "A′ (⊥ b)", "relative_intensity": 3, "raman_active": true, "kinetic_energy": "O 81%"}, {"frequency_cm-1": 284, "symmetry": "A″ (∥ b)", "relative_intensity": 1, "raman_active": true, "kinetic_energy": "O 80%"}, {"frequency_cm-1": 296, "symmetry": "A′ (⊥ b)", "relative_intensity": 0, "raman_active": true, "kinetic_energy": "O 77%, Mo 18%"}, {"frequency_cm-1": 297, "symmetry": "A″ (∥ b)", "relative_intensity": 0, "raman_active": true, "kinetic_energy": "O 77%, Mo 17%"}, {"frequency_cm-1": 300, "symmetry": "A′ (⊥ b)", "relative_intensity": 8, "raman_active": true, "kinetic_energy": "O 78%"}, {"frequency_cm-1": 312, "symmetry": "A″ (∥ b)", "relative_intensity": 0, "raman_active": true, "kinetic_energy": "O 68%, Mo 23%"}, {"frequency_cm-1": 323, "symmetry": "A′ (⊥ b)", "relative_intensity": 2, "raman_active": true, "kinetic_energy": "O 85%", "motion": "bends P₂O₇ groups"}, {"frequency_cm-1": 324, "symmetry": "A″ (∥ b)", "relative_intensity": 3, "raman_active": true, "kinetic_energy": "O 88%"}, {"frequency_cm-1": 330, "symmetry": "A′ (⊥ b)", "relative_intensity": 7, "raman_active": true, "kinetic_energy": "O 74%, Mo 19%"}, {"frequency_cm-1": 336, "symmetry": "A″ (∥ b)", "relative_intensity": 7, "raman_active": true, "kinetic_energy": "O 76%"}, {"frequency_cm-1": 342, "symmetry": "A′ (⊥ b)", "relative_intensity": 13, "raman_active": true, "kinetic_energy": "O 84%"}, {"frequency_cm-1": 344, "symmetry": "A″ (∥ b)", "relative_intensity": 0, "raman_active": true, "kinetic_energy": "O 83%", "motion": "bends P₂O₇ groups"}, {"frequency_cm-1": 356, "symmetry": "A″ (∥ b)", "relative_intensity": 0, "raman_active": true, "kinetic_energy": "O 83%"}, {"frequency_cm-1": 357, "symmetry": "A′ (⊥ b)", "relative_intensity": 0, "raman_active": true, "kinetic_energy": "O 86%", "motion": "bends P₂O₇ groups"}, {"frequency_cm-1": 364, "symmetry": "A′ (⊥ b)", "relative_intensity": 9, "raman_active": true, "kinetic_energy": "O 88%"}, {"frequency_cm-1": 370, "symmetry": "A″ (∥ b)", "relative_intensity": 0, "raman_active": true, "kinetic_energy": "O 84%"}, {"frequency_cm-1": 380, "symmetry": "A″ (∥ b)", "relative_intensity": 1, "raman_active": true, "kinetic_energy": "O 88%", "motion": "bends P₂O₇ groups"}, {"frequency_cm-1": 387, "symmetry": "A′ (⊥ b)", "relative_intensity": 4, "raman_active": true, "kinetic_energy": "O 94%", "motion": "bends PO₄ groups"}, {"frequency_cm-1": 393, "symmetry": "A′ (⊥ b)", "relative_intensity": 3, "raman_active": true, "kinetic_energy": "O 92%", "motion": "bends P₂O₇ groups"}, {"frequency_cm-1": 395, "symmetry": "A″ (∥ b)", "relative_intensity": 2, "raman_active": true, "kinetic_energy": "O 92%", "motion": "bends P₂O₇ groups"}, {"frequency_cm-1": 402, "symmetry": "A″ (∥ b)", "relative_intensity": 3, "raman_active": true, "kinetic_energy": "O 87%"}, {"frequency_cm-1": 403, "symmetry": "A′ (⊥ b)", "relative_intensity": 1, "raman_active": true, "kinetic_energy": "O 85%", "motion": "bends P₂O₇ groups"}, {"frequency_cm-1": 424, "symmetry": "A″ (∥ b)", "relative_intensity": 4, "raman_active": true, "kinetic_energy": "O 81%, Mo 15%"}, {"frequency_cm-1": 424, "symmetry": "A′ (⊥ b)", "relative_intensity": 1, "raman_active": true, "kinetic_energy": "O 75%, Mo 20%"}, {"frequency_cm-1": 433, "symmetry": "A′ (⊥ b)", "relative_intensity": 0, "raman_active": true, "kinetic_energy": "O 85%", "motion": "bends PO₄ groups"}, {"frequency_cm-1": 438, "symmetry": "A″ (∥ b)", "relative_intensity": 0, "raman_active": true, "kinetic_energy": "O 93%", "motion": "bends PO₄ groups"}, {"frequency_cm-1": 464, "symmetry": "A′ (⊥ b)", "relative_intensity": 2, "raman_active": true, "kinetic_energy": "O 92%", "motion": "bends P₂O₇ groups"}, {"frequency_cm-1": 474, "symmetry": "A″ (∥ b)", "relative_intensity": 1, "raman_active": true, "kinetic_energy": "O 92%", "motion": "bends P₂O₇ groups"}, {"frequency_cm-1": 495, "symmetry": "A″ (∥ b)", "relative_intensity": 0, "raman_active": true, "kinetic_energy": "O 68%, P 32%", "motion": "bends P₂O₇ groups"}, {"frequency_cm-1": 501, "symmetry": "A′ (⊥ b)", "relative_intensity": 0, "raman_active": true, "kinetic_energy": "O 67%, P 32%", "motion": "bends P₂O₇ groups"}, {"frequency_cm-1": 509, "symmetry": "A″ (∥ b)", "relative_intensity": 11, "raman_active": true, "kinetic_energy": "O 67%, P 32%", "motion": "bends P₂O₇ groups"}, {"frequency_cm-1": 519, "symmetry": "A′ (⊥ b)", "relative_intensity": 0, "raman_active": true, "kinetic_energy": "O 60%, P 37%", "motion": "bends PO₄ groups"}, {"frequency_cm-1": 526, "symmetry": "A′ (⊥ b)", "relative_intensity": 2, "raman_active": true, "kinetic_energy": "O 68%, P 30%", "motion": "bends P₂O₇ groups"}, {"frequency_cm-1": 539, "symmetry": "A′ (⊥ b)", "relative_intensity": 3, "raman_active": true, "kinetic_energy": "O 65%, P 33%", "motion": "bends P₂O₇ groups"}, {"frequency_cm-1": 541, "symmetry": "A″ (∥ b)", "relative_intensity": 0, "raman_active": true, "kinetic_energy": "O 63%, P 31%", "motion": "bends PO₄ groups"}, {"frequency_cm-1": 549, "symmetry": "A″ (∥ b)", "relative_intensity": 1, "raman_active": true, "kinetic_energy": "O 71%, P 26%", "motion": "bends P₂O₇ groups"}, {"frequency_cm-1": 582, "symmetry": "A′ (⊥ b)", "relative_intensity": 0, "raman_active": true, "kinetic_energy": "O 65%, P 32%", "motion": "bends P₂O₇ groups"}, {"frequency_cm-1": 586, "symmetry": "A′ (⊥ b)", "relative_intensity": 0, "raman_active": true, "kinetic_energy": "O 61%, P 35%", "motion": "bends PO₄ groups"}, {"frequency_cm-1": 590, "symmetry": "A″ (∥ b)", "relative_intensity": 0, "raman_active": true, "kinetic_energy": "O 63%, P 34%", "motion": "bends P₂O₇ groups"}, {"frequency_cm-1": 599, "symmetry": "A″ (∥ b)", "relative_intensity": 0, "raman_active": true, "kinetic_energy": "O 60%, P 33%", "motion": "bends PO₄ groups"}, {"frequency_cm-1": 623, "symmetry": "A″ (∥ b)", "relative_intensity": 0, "raman_active": true, "kinetic_energy": "O 67%, P 31%", "motion": "bends PO₄ groups"}, {"frequency_cm-1": 627, "symmetry": "A′ (⊥ b)", "relative_intensity": 4, "raman_active": true, "kinetic_energy": "O 71%, P 26%", "motion": "bends P₂O₇ groups"}, {"frequency_cm-1": 633, "symmetry": "A′ (⊥ b)", "relative_intensity": 3, "raman_active": true, "kinetic_energy": "O 66%, P 31%", "motion": "bends PO₄ groups"}, {"frequency_cm-1": 647, "symmetry": "A″ (∥ b)", "relative_intensity": 3, "raman_active": true, "kinetic_energy": "O 69%, P 26%", "motion": "bends P₂O₇ groups"}, {"frequency_cm-1": 719, "symmetry": "A′ (⊥ b)", "relative_intensity": 0, "raman_active": true, "kinetic_energy": "P 52%, O 46%", "motion": "stretches P–O symmetrically"}, {"frequency_cm-1": 721, "symmetry": "A″ (∥ b)", "relative_intensity": 2, "raman_active": true, "kinetic_energy": "P 51%, O 48%", "motion": "stretches P–O symmetrically"}, {"frequency_cm-1": 746, "symmetry": "A′ (⊥ b)", "relative_intensity": 21, "raman_active": true, "kinetic_energy": "O 82%", "motion": "stretches Mo–O"}, {"frequency_cm-1": 748, "symmetry": "A″ (∥ b)", "relative_intensity": 5, "raman_active": true, "kinetic_energy": "O 82%", "motion": "stretches Mo–O"}, {"frequency_cm-1": 936, "symmetry": "A′ (⊥ b)", "relative_intensity": 37, "raman_active": true, "kinetic_energy": "O 82%", "motion": "stretches P–O"}, {"frequency_cm-1": 937, "symmetry": "A″ (∥ b)", "relative_intensity": 37, "raman_active": true, "kinetic_energy": "O 82%, P 18%", "motion": "stretches P–O"}, {"frequency_cm-1": 949, "symmetry": "A′ (⊥ b)", "relative_intensity": 54, "raman_active": true, "kinetic_energy": "O 74%, P 21%", "motion": "stretches P–O antisymmetrically"}, {"frequency_cm-1": 949, "symmetry": "A″ (∥ b)", "relative_intensity": 0, "raman_active": true, "kinetic_energy": "O 83%", "motion": "stretches Mo–O"}, {"frequency_cm-1": 959, "symmetry": "A″ (∥ b)", "relative_intensity": 2, "raman_active": true, "kinetic_energy": "O 69%, P 29%", "motion": "stretches P–O antisymmetrically"}, {"frequency_cm-1": 963, "symmetry": "A′ (⊥ b)", "relative_intensity": 0, "raman_active": true, "kinetic_energy": "O 84%", "motion": "stretches Mo–O"}, {"frequency_cm-1": 968, "symmetry": "A″ (∥ b)", "relative_intensity": 30, "raman_active": true, "kinetic_energy": "O 82%", "motion": "stretches Mo–O"}, {"frequency_cm-1": 977, "symmetry": "A′ (⊥ b)", "relative_intensity": 5, "raman_active": true, "kinetic_energy": "O 72%, P 25%", "motion": "stretches P–O antisymmetrically"}, {"frequency_cm-1": 995, "symmetry": "A′ (⊥ b)", "relative_intensity": 6, "raman_active": true, "kinetic_energy": "O 69%, P 30%", "motion": "stretches P–O antisymmetrically"}, {"frequency_cm-1": 1009, "symmetry": "A″ (∥ b)", "relative_intensity": 0, "raman_active": true, "kinetic_energy": "O 67%, P 31%", "motion": "stretches P–O antisymmetrically"}, {"frequency_cm-1": 1019, "symmetry": "A′ (⊥ b)", "relative_intensity": 100, "raman_active": true, "kinetic_energy": "O 71%, P 28%", "motion": "stretches P–O antisymmetrically"}, {"frequency_cm-1": 1023, "symmetry": "A″ (∥ b)", "relative_intensity": 5, "raman_active": true, "kinetic_energy": "O 75%, P 25%", "motion": "stretches P–O"}, {"frequency_cm-1": 1040, "symmetry": "A′ (⊥ b)", "relative_intensity": 8, "raman_active": true, "kinetic_energy": "O 71%, P 28%", "motion": "stretches P–O antisymmetrically"}, {"frequency_cm-1": 1053, "symmetry": "A′ (⊥ b)", "relative_intensity": 28, "raman_active": true, "kinetic_energy": "O 71%, P 27%", "motion": "stretches P–O"}, {"frequency_cm-1": 1060, "symmetry": "A″ (∥ b)", "relative_intensity": 1, "raman_active": true, "kinetic_energy": "O 86%", "motion": "stretches P–O"}, {"frequency_cm-1": 1072, "symmetry": "A″ (∥ b)", "relative_intensity": 23, "raman_active": true, "kinetic_energy": "O 89%", "motion": "stretches P–O antisymmetrically"}, {"frequency_cm-1": 1074, "symmetry": "A′ (⊥ b)", "relative_intensity": 13, "raman_active": true, "kinetic_energy": "O 93%", "motion": "stretches P–O"}, {"frequency_cm-1": 1080, "symmetry": "A″ (∥ b)", "relative_intensity": 0, "raman_active": true, "kinetic_energy": "O 76%, P 24%", "motion": "stretches P–O"}, {"frequency_cm-1": 1091, "symmetry": "A′ (⊥ b)", "relative_intensity": 36, "raman_active": true, "kinetic_energy": "O 81%, P 19%", "motion": "stretches P–O"}, {"frequency_cm-1": 1113, "symmetry": "A′ (⊥ b)", "relative_intensity": 3, "raman_active": true, "kinetic_energy": "O 82%, P 18%", "motion": "stretches P–O"}, {"frequency_cm-1": 1115, "symmetry": "A″ (∥ b)", "relative_intensity": 49, "raman_active": true, "kinetic_energy": "O 70%, P 30%", "motion": "stretches P–O"}, {"frequency_cm-1": 1153, "symmetry": "A″ (∥ b)", "relative_intensity": 0, "raman_active": true, "kinetic_energy": "O 61%, P 39%", "motion": "stretches P–O antisymmetrically"}, {"frequency_cm-1": 1173, "symmetry": "A′ (⊥ b)", "relative_intensity": 22, "raman_active": true, "kinetic_energy": "O 57%, P 43%", "motion": "stretches P–O antisymmetrically"}, {"frequency_cm-1": 1176, "symmetry": "A″ (∥ b)", "relative_intensity": 11, "raman_active": true, "kinetic_energy": "O 59%, P 41%", "motion": "stretches P–O antisymmetrically"}, {"frequency_cm-1": 1200, "symmetry": "A′ (⊥ b)", "relative_intensity": 4, "raman_active": true, "kinetic_energy": "O 59%, P 40%", "motion": "stretches P–O antisymmetrically"}, {"frequency_cm-1": 1204, "symmetry": "A″ (∥ b)", "relative_intensity": 0, "raman_active": true, "kinetic_energy": "O 65%, P 34%", "motion": "stretches P–O antisymmetrically"}]}, "structure": {"cell": {"a": 13.123, "b": 9.698, "c": 8.673, "beta": 99.54}, "sites": [["Ba", "4a", -0.0013, 0.0434, -0.0025], ["Mo", "4a", 0.1529, 0.3326, 0.3436], ["Mo", "4a", 0.348, 0.1506, 0.1687], ["P", "4a", 0.0087, 0.4313, 0.0031], ["P", "4a", 0.2207, 0.1146, 0.8079], ["P", "4a", 0.2842, 0.3926, 0.6966], ["O", "4a", 0.0552, 0.3327, 0.1376], ["O", "4a", 0.0812, 0.2284, 0.439], ["O", "4a", 0.0913, 0.4945, 0.9192], ["O", "4a", 0.1135, 0.0629, 0.7481], ["O", "4a", 0.2225, 0.2758, 0.7703], ["O", "4a", 0.2284, 0.4773, 0.2275], ["O", "4a", 0.2327, 0.2062, 0.2717], ["O", "4a", 0.2352, 0.1093, 0.9882], ["O", "4a", 0.2699, 0.3644, 0.5184], ["O", "4a", 0.3095, 0.0498, 0.7436], ["O", "4a", 0.3829, 0.3087, 0.1152], ["O", "4a", 0.3976, 0.394, 0.7585], ["O", "4a", 0.4402, 0.1632, 0.3872], ["O", "4a", 0.4511, 0.046, 0.0705]], "relaxed_in": "r²SCAN+U (U = 2.7 eV on Mo)", "starting_structure": "a calculated one from the Materials Project"}, "ground_state": {"method": "r²SCAN+U", "program": "dft", "energy_above_hull_meV_per_atom": 0, "magnetic_order": "ferromagnetic", "kind_of_order_is_decided_in_this_method": false}, "notes_on_the_results": {"notes": ["The field's k-mesh was a little too coarse. So HSE06's response is corrected by half of the change that PBEsol+U shows from that mesh to a converged one, since HSE06's electronic permittivity changed by about that share in our tests. Uncorrected, the mean electronic permittivity is 3.58. In our tests HSE06's electronic permittivity was 5% below the measured one in MnO, and 7 to 25% below PBEsol+U's in four oxides.", "The Born charges, as means over directions and each element's atoms, are 2.91 for Ba, 5.50 for Mo, 4.59 for P and −1.98 for O. A line's dipole needn't follow from the mean Born charges, since their principal values run from 3.17 to 6.19 for P and from −6.01 to −0.59 for O.", "The remaining notes are on the crystal's structure and ground state.", "The magnetic order is undecided, since the lowest states are too close to rank with confidence.", "The gap depends on the order: in r²SCAN+U and on the same k-points, another state, with opposed spins and no net moment, has a gap that is 0.20 eV wider."]}, "run_times": {"this_property": ["r²SCAN+U finite-difference Γ-point phonons with their ground state (40 atoms, 30 k-points, spin-polarised): 82 min on 16 vCPUs (AMD EPYC).", "r²SCAN+U single point with Berry-phase polarisation, 50 runs (40 atoms, 4×4×4 k-mesh, spin-polarised): 19 to 28 s each on one H100 GPU, summing to 20 min.", "r²SCAN+U single point with Berry-phase polarisation, 71 runs (40 atoms, 4×4×4 k-mesh, spin-polarised): 3.0 to 7.2 min each on 16 vCPUs, summing to 5.5 h.", "HSE06 single point (40 atoms, 8 k-points, spin-polarised): 5.9 min on 16 vCPUs (AMD EPYC).", "HSE06 DFPT permittivity and Born charges with their ground state (40 atoms, 8 k-points, spin-polarised): 46 min on 32 vCPUs (AMD EPYC).", "PBEsol+U single point, 3 runs (40 atoms, spin-polarised): from 47 s (18 k-points) to 4.6 min (84 k-points) on 4 vCPUs (Intel Xeon), summing to 6.2 min.", "PBEsol+U search for the lowest filling of the orbitals (40 atoms, 9 k-points, spin-polarised, light settings): 1.9 min on 4 vCPUs (AMD EPYC 9R45).", "PBEsol+U single point with band energies (40 atoms, 84 k-points, bands at 74 k-points, spin-polarised): 2.2 min on 16 vCPUs (AMD EPYC).", "PBEsol+U single point with band energies (40 atoms, 84 k-points, bands at 32 k-points, spin-polarised): 3.3 min on 4 vCPUs (AMD EPYC 9R45).", "PBEsol+U DFPT permittivity and Born charges with their ground state (40 atoms, 8 k-points, spin-polarised): 24 min on 4 vCPUs (Intel Xeon 6975P-C).", "PBEsol+U DFPT permittivity and Born charges with their ground state (40 atoms, 30 k-points, 48-point k-mesh for the field's response in a reduced basis, spin-polarised): 6.3 min on one H100 GPU.", "Together these used 140 vCPU-hours and 26 min of an H100."]}}